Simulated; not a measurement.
{"formula": "BaCdAs2O7", "space_group": "P-1", "property": "dielectric response", "method": {"name": "r²SCAN perturbation theory, at 0 K", "program": "dft", "known_error": "In our tests against measurements, in r²SCAN, electronic permittivities of main-group and closed-shell compounds were typically 4% too high (65 crystals), and static ones under 20 were 4% off (85, mostly measured at room temperature)."}, "notes": ["The indices and the reflectance, at normal incidence, hold well below the gap and above the vibrations, and the polarisability is by Clausius and Mossotti's relation. A single permittivity is a mean over directions, and the single index and the reflectance follow from the mean electronic permittivity. The principal indices are listed lowest first, and the birefringence is their spread.", "Tensors have x along a and y in the plane of a and b, and a Born tensor is that of the atom at its site's listed position, with a row for each direction of the field. An element's sites are numbered in the structure's order.", "The listed frequencies are harmonic, at Γ and transverse, with each degenerate set given once. Stability away from Γ wasn't calculated.", "The remaining notes are on the crystal's structure and ground state.", "The gap in r²SCAN is typically 20 to 30% too narrow, by our tests."], "values": {"static_permittivity": 10.3, "electronic_permittivity": 3.24, "ionic_permittivity": 7.01, "refractive_index": 1.8, "principal_refractive_indices": [1.781, 1.804, 1.817], "birefringence": 0.036, "reflectance_below_the_gap": 0.082, "electronic_polarisability_Å3_per_formula_unit": 16.4, "static_permittivity_tensor": [[11.4, -0.6, -0.02], [-0.6, 11.2, -0.36], [-0.02, -0.36, 8.22]], "electronic_permittivity_tensor": [[3.3, -0.01, 0.01], [-0.01, 3.17, 0.01], [0.01, 0.01, 3.25]], "born_charges_e": [{"site": "Ba", "mean": 2.82, "tensor": [[2.54, -0.04, -0.05], [0.05, 2.88, 0.2], [-0.04, -0.02, 3.03]]}, {"site": "Cd", "mean": 2.48, "tensor": [[2.79, 0.03, 0.03], [0.09, 2.45, -0.17], [0, 0, 2.18]]}, {"site": "As1", "mean": 3.44, "tensor": [[3.6, -0.13, -0.04], [-0.23, 3.27, 0.29], [0.05, -0.09, 3.46]]}, {"site": "As2", "mean": 3.41, "tensor": [[3.66, 0, 0.04], [-0.16, 2.94, -0.18], [0.02, 0.22, 3.63]]}, {"site": "O1", "mean": -1.82, "tensor": [[-2.15, 0.56, 0.09], [0.5, -1.92, -0.01], [-0.02, 0.07, -1.39]]}, {"site": "O2", "mean": -1.81, "tensor": [[-2.17, 0.34, -0.14], [0.32, -1.83, -0.08], [-0.09, -0.13, -1.44]]}, {"site": "O3", "mean": -1.69, "tensor": [[-1.2, -0.04, -0.06], [-0.05, -2.13, -0.44], [-0.08, -0.52, -1.73]]}, {"site": "O4", "mean": -1.77, "tensor": [[-1.13, 0.03, 0.01], [0.04, -1.15, -0.08], [-0.01, -0.14, -3.02]]}, {"site": "O5", "mean": -1.71, "tensor": [[-1.54, -0.03, 0.01], [-0.04, -1.93, 0.41], [0.03, 0.58, -1.67]]}, {"site": "O6", "mean": -1.66, "tensor": [[-2.13, -0.27, 0.1], [-0.18, -1.33, 0.03], [0.05, 0, -1.53]]}, {"site": "O7", "mean": -1.68, "tensor": [[-2.27, -0.44, 0.02], [-0.34, -1.25, 0.02], [0.1, 0.04, -1.53]]}], "infrared_active_frequencies_cm-1": [55, 76, 97, 116, 121, 130, 148, 156, 162, 178, 206, 247, 275, 289, 298, 329, 353, 363, 374, 388, 416, 454, 538, 749, 777, 826, 839, 852, 867, 881], "permittivity_that_each_adds": [0.41, 0.87, 1.49, 0.36, 0.8, 0.56, 0.23, 0.06, 0.14, 0.09, 0.12, 0.21, 0.04, 0.03, 0.03, 0.11, 0.3, 0.04, 0.08, 0.2, 0.26, 0.02, 0.06, 0.1, 0.13, 0.07, 0.03, 0.04, 0.02, 0.09], "other_optical_frequencies_cm-1": [46, 63, 68, 87, 93, 110, 117, 122, 142, 145, 154, 158, 174, 212, 234, 268, 291, 302, 334, 353, 368, 373, 409, 416, 472, 551, 748, 785, 834, 837, 851, 870, 877], "highest_polar_longitudinal_frequency_cm-1": 929}, "structure": {"cell": {"a": 5.832, "b": 7.311, "c": 7.751, "alpha": 100.27, "beta": 90.7, "gamma": 97.48}, "sites": [["Ba", "2i", 0.1994, 0.2748, 0.4309], ["Cd", "2i", 0.1862, 0.1647, 0.8979], ["As", "2i", 0.2898, 0.6691, 0.8994], ["As", "2i", 0.3152, 0.777, 0.3144], ["O", "2i", 0.0922, 0.819, 0.891], ["O", "2i", 0.0955, 0.9048, 0.3174], ["O", "2i", 0.2146, 0.4569, 0.7796], ["O", "2i", 0.2841, 0.6161, 0.1138], ["O", "2i", 0.2877, 0.6459, 0.4697], ["O", "2i", 0.4223, 0.098, 0.6757], ["O", "2i", 0.4416, 0.2284, 0.1249]], "relaxed_in": "r²SCAN", "starting_structure": "a calculated one from the Materials Project"}, "ground_state": {"method": "r²SCAN", "program": "dft", "energy_above_hull_meV_per_atom": 0, "magnetic_order": "none"}, "notes_on_the_results": {"notes": ["Of the 7.01 that the ions add to the mean permittivity, 1.49 comes from the vibration at 97 cm⁻¹ (kinetic energy 33% O, 30% As, 20% Cd and 17% Ba), 0.87 from that at 76 cm⁻¹ (60% Ba and 26% Cd) and 0.80 from that at 121 cm⁻¹ (47% O, 23% Cd, 16% Ba and 14% As). The lowest vibration that adds 0.1 or more is at 55 cm⁻¹ (52% Cd and 33% Ba), and adds 0.41. The polar vibrations' mean frequency, weighted by what each adds and taken over inverse squares, is 109 cm⁻¹.", "The lowest optical vibration's kinetic energy is 44% Ba, 26% Cd, 18% As and 13% O, and the highest one's 80% O and 20% As.", "The structure's symmetry forbids piezoelectricity."]}, "run_times": {"this_property": ["r²SCAN DFPT Γ-point phonons, permittivity and Born charges with their ground state (22 atoms, 36 k-points, further k-points of its own for the field's response): 51 s on 16 vCPUs (AMD EPYC)."]}}